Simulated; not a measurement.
{"subject": "SnO₂ with Ta on 2.08% of the Sn sites (5.7×10²⁰ cm⁻³)", "series": ["Dopants on 2.08% of the Sn sites of SnO₂ (5.7×10²⁰ cm⁻³)", "Ta on Sn in SnO₂"], "host": {"name": "SnO₂", "space_group": "P4_2/mnm", "conventional_vectors_ang": {"a": [4.759, 0.0, 0.0], "b": [0.0, 4.759, 0.0], "c": [0.0, 0.0, 3.201]}, "about": "Its lattice was relaxed beforehand in our DFT code, with r²SCAN.", "conduction_edge_at": "Γ", "valence_edge_at": "Γ"}, "cell": {"about": "One neutral dopant in a periodic cell with the undoped lattice, so the dopants form an ordered array, all of them substitutional, with no pairs, clusters or compensating defects. It doesn't show whether so much can be dissolved, or how much of it would be active in a real sample. In particular, one neutral dopant can't form a negative DX centre by taking another's electron.", "formula": "Sn47O96Ta", "nearest_dopants_apart_ang": 13.5, "vectors_ang": [[-9.519, 9.519, 0.0], [-9.519, -9.519, 0.0], [9.519, 0.0, 9.603]]}, "structure": {"method": "r²SCAN in VASP 6.6.1 (our patched build), on a k-mesh of 3×3×3, through Γ, with our own optimiser. PBEsol first relaxed 6 starts with no symmetry in a cell of 72 atoms: the dopant on its site, with its neighbours moved out or in, with a bond broken in either of two ways, and shaken. r²SCAN then relaxed the lowest few there, each with the symmetry that it nearly had, and the best once more with no symmetry and a bond stretched. The lowest, and up to three others that might be lower at this concentration, were then relaxed in this cell. A form with less symmetry is taken only if it's lower by about 0.03 eV. In r²SCAN, a dopant whose valence differs from the replaced atom's began with a moment, and unless one is given lost it, or was lower without it. A hybrid's own relaxation, which wasn't run, might trap a carrier that this leaves free.", "site": "Sn site, beside 6 O", "point_group": "mmm", "keeps_the_site's_symmetry": true, "dopant's_move_ang": 0.0, "bonds_ang": ["O 1.994", "O 1.994", "O 1.994", "O 1.994", "O 2.003", "O 2.003"], "the_replaced_atom's_bonds_ang": ["O 2.058", "O 2.058", "O 2.067", "O 2.067", "O 2.067", "O 2.067"], "atoms_near_the_dopant_ang": ["Ta 0.000 0.000 0.000", "O -0.907 0.907 -1.526", "O -0.907 0.907 1.526", "O 0.907 -0.907 -1.526", "O 0.907 -0.907 1.526", "O 1.416 1.416 0.000", "O -1.416 -1.416 0.000", "Sn 0.000 0.000 3.216", "Sn 0.000 0.000 -3.216", "O -3.302 1.455 0.000", "O -1.455 3.302 0.000", "O 1.455 -3.302 0.000", "O 3.302 -1.455 0.000", "Sn 2.387 2.387 1.605", "Sn -2.387 -2.387 1.605", "Sn -2.387 -2.387 -1.605", "Sn 2.387 2.387 -1.605", "Sn -2.393 2.393 -1.597", "Sn -2.393 2.393 1.597", "Sn 2.393 -2.393 -1.597", "Sn 2.393 -2.393 1.597", "O 1.444 1.444 3.185", "O -1.444 -1.444 3.185", "O -1.444 -1.444 -3.185", "O 1.444 1.444 -3.185"]}, "lattice_strain": {"method": "r²SCAN in VASP 6.6.1 (our patched build): the doped cell's stress, less the undoped cell's and corrected for the plane waves' cutoff and the forces left on its atoms, over the host's stiffness. This is the strain that would free the cell, to first order, averaged over the dopant's orientations. It includes the free carriers' own effect. The bands below are at the undoped lattice, and the gap's further change is the undoped host's under this strain, in r²SCAN.", "known_error": "Against measured lattices, for 17 dopants in Si, Ge, diamond, GaAs, GaSb and two oxides, the median error in the strain over the dopants' density was 0.25 Å³, or 9%, with every sign right, which passed our check. In those oxides, Nb's in SrTiO₃ was 1% too large, and Sn's in In₂O₃ 37% too small. It has no layered host.", "mean_linear_strain_percent": 0.108, "by_axis_percent": {"across c": 0.11, "along c": 0.104}, "linear_strain_over_the_dopants'_density_ang3": 1.88, "gap's_further_change_eV": -0.037}, "bands": {"method": "Each method is a self-consistent run in VASP 6.6.1 (our patched build) on the structure above, with a Gaussian smearing of 0.08 eV and no spin–orbit coupling. Our own script unfolds its orbitals by projecting them on the host's Bloch states. A doped cell's band edge is where most of the weight of the host's edge state has gone, so the dopant's own states may lie in the gap beyond it. Where the dopant splits degenerate states, an edge or valley is the mean of those that fold onto one k-point of the cell. Changes are from the same cell with no dopant, and an edge's own shift is against the mean potential at the cores of the host's atoms beyond the dopant's neighbours. A share on an atom is that of the weight within all the atoms' spheres. Carriers count as free where over half of their orbital (or 35%, if that gives a whole number of them) lies on the host's few states nearest the edge, or nearly all on its nearest dozen, and the edge itself holds some. Two filled orbitals that share one such state evenly count as one. The plane waves reach 430 eV, with the PAW files O_GW, Sn_d and Ta_pv. The undoped host's Fermi surface for that many carriers comes from fine k-meshes of its primitive cell, in the same method, at 0 K, and gives the rigid bands' values. The unfolded band's shift and slope at one pair of k-points then give the values with the dopant, and those with the same carriers in a uniform background in its place. Those points lie away from the array's Bragg planes, on HSE06's surface for the nearest of 0.5, 1, 2 or 3 carriers in the cell. An ordered array also slows an orbital just by mixing in the host's states that it folds nearby, as a random alloy wouldn't. So the slope is divided by that which the same mixture of up to 14 of the nearest would have in the rigid bands. The Fermi level and the edges keep the array's repulsion between those states, except among nearly level ones, whose mean is taken. The optical mass is ne²/ε₀ωp², with ωp unscreened, so a measured plasma edge lies lower by about √ε∞. It has no enhancement by phonons. None of these functionals has the carriers' dynamical screening, which narrows a real doped crystal's gap, and only the hybrid has part of their exchange. The absorption edge is the lowest vertical transition that the carriers don't block, whether or not it's allowed, with no excitons or band tails. The band that holds no carriers is taken to shift as its edge does. The array folds host states near the conduction edge onto each other, and the dopant's self-consistent potential mixes them. The scattering potential is the root-mean-square matrix element between those that first become nearly level, about 1.07 eV from the edge and 0.57 Å⁻¹ apart, times the cell's volume. Where a second band is nearly level at the same wavevector, the mean includes the element with it too, which may be zero by symmetry. In the Born approximation the rate of scattering between them goes as its square. It isn't a mobility, and says nothing of scattering between other states. It's left out where the dopant mixes them strongly with further levels. Levels are from the doped cell's valence edge, and their ranges are over the k-points that were run. The dopant's own are the states with over a quarter of their weight on it, within the energies that were looked at.", "known_error": "The masses missed our check against measured plasma energies: for 10 pairs of host and dopant, HSE06's median error was 32%, and the meta-GGAs' 19 to 34%. In HSE06, Mo in In₂O₃ got no mass, and counts as a miss. P in Ge was within 1%, Sn in In₂O₃ about 10% too light, C in GaAs 45% too heavy, and Nb in SrTiO₃ 65% too light. Two labs' masses for Al in ZnO themselves differ by a factor of 1.8. The rise of the absorption edge, or of the Fermi level over the valence edge, missed our check: for 10 donors in oxides and GaN, HSE06's was always above the measured one, by a median of 0.24 eV, or 82%, and the meta-GGAs' by 0.23 to 0.29 eV. It had the right order in 39 of the 41 pairs of one lab's samples that differ by over 0.05 eV. The gap's narrowing by carriers missed our check: for Si in β-Ga₂O₃ and Zn in GaAs, HSE06 gave only about 12% of that inferred from measurements, and the meta-GGAs about 5%. In our tests on F in ZnO and Al in Si, a cutoff of 620 eV with finer grids moved the meta-GGAs' change of gap, Fermi level and mass by at most 1%. For Al in 54 atoms of Si, a finer k-mesh moved HSE06's by 3%, 1% and under 1%. The array's shape matters. For 147 dopants in two shapes of cell, scaled to one concentration, r²SCAN's change of gap differed by a median of 0.012 eV (28% of it), and for one in ten by over 0.04 eV, or more than its own size. Between two shapes of cell, for 120 donors and acceptors in r²SCAN, the dopant's effect on the Fermi level differed by a median of 0.006 eV (2% of its depth), and for one in ten by over 0.04 eV (9%). Its effect on the mass differed by under 4% of the mass for nine in ten.", "r²SCAN, a meta-GGA": {"k_mesh": "3×3×3, through Γ", "spin": "It was run without spin.", "outcome": "Each dopant gives 1 free electron to the host's conduction band, or 5.7×10²⁰ cm⁻³.", "undoped_gap_eV": 1.787, "gap_change_eV": 0.053, "conduction_edge": {"shift_eV": 0.033, "weight_kept_percent": 99, "on_the_dopant_percent": 0.6}, "valence_edge": {"shift_eV": -0.02, "weight_kept_percent": 98, "on_the_dopant_percent": 0.0}, "free_electrons": {"with_the_dopant": {"fermi_level_above_the_conduction_edge_eV": 0.878, "fermi_level_above_the_valence_edge_eV": 2.718, "absorption_edge's_rise_eV": 1.058, "optical_mass_in_electron_masses": 0.35, "unscreened_plasma_energy_eV": 1.51}, "undoped_in_a_uniform_background": {"gap_change_eV": -0.003, "fermi_level_above_the_conduction_edge_eV": 0.9, "absorption_edge's_rise_eV": 1.024, "optical_mass_in_electron_masses": 0.343, "unscreened_plasma_energy_eV": 1.52}, "undoped_with_rigid_bands": {"fermi_level_above_the_conduction_edge_eV": 0.899, "absorption_edge's_rise_eV": 1.025, "optical_mass_in_electron_masses": 0.344, "optical_mass_by_axis": {"across c": 0.369, "along c": 0.303}, "unscreened_plasma_energy_eV": 1.52, "states_at_the_fermi_level_per_eV_cm3": 1.2e+21}, "rigid_bands'_change_with_spin_orbit_coupling": {"fermi_level's_depth_eV": -0.001, "optical_mass_percent": 0}}, "band_at_the_fermi_surface": {"slope_over_the_undoped_band's": 0.98, "with_only_the_seven_nearest_put_down_to_the_array": 0.98, "with_the_array's_own_slowing": 0.98, "weight_kept_percent": 98, "on_the_dopant_percent": 0.3, "on_the_replaced_atom_when_undoped_percent": 1.1}, "scattering_potential_for_electrons_eV_ang3": 47.0, "dopant's_own_levels": [{"shell": "d", "lies": "in the conduction band", "mean_eV": 3.27, "range_eV": [3.18, 3.43], "filled_percent": 0, "on_the_dopant_percent": 52}, {"shell": "d", "lies": "in the conduction band", "mean_eV": 4.36, "range_eV": [4.08, 4.6], "filled_percent": 0, "on_the_dopant_percent": 59}], "energies_looked_at_eV": [-1.2, 5.3]}, "TASK, a meta-GGA made for band gaps": {"k_mesh": "3×3×3, through Γ", "spin": "It was run without spin.", "outcome": "Each dopant gives 1 free electron to the host's conduction band, or 5.7×10²⁰ cm⁻³.", "undoped_gap_eV": 2.654, "gap_change_eV": 0.047, "conduction_edge": {"shift_eV": 0.026, "weight_kept_percent": 99, "on_the_dopant_percent": 0.6}, "valence_edge": {"shift_eV": -0.021, "weight_kept_percent": 98, "on_the_dopant_percent": 0.0}, "free_electrons": {"with_the_dopant": {"fermi_level_above_the_conduction_edge_eV": 0.808, "fermi_level_above_the_valence_edge_eV": 3.509, "absorption_edge's_rise_eV": 0.983, "optical_mass_in_electron_masses": 0.365, "unscreened_plasma_energy_eV": 1.47}, "undoped_in_a_uniform_background": {"gap_change_eV": -0.01, "fermi_level_above_the_conduction_edge_eV": 0.829, "absorption_edge's_rise_eV": 0.948, "optical_mass_in_electron_masses": 0.357, "unscreened_plasma_energy_eV": 1.49}, "undoped_with_rigid_bands": {"fermi_level_above_the_conduction_edge_eV": 0.827, "absorption_edge's_rise_eV": 0.955, "optical_mass_in_electron_masses": 0.358, "optical_mass_by_axis": {"across c": 0.383, "along c": 0.316}, "unscreened_plasma_energy_eV": 1.49, "states_at_the_fermi_level_per_eV_cm3": 1.2e+21}}, "band_at_the_fermi_surface": {"slope_over_the_undoped_band's": 0.98, "with_only_the_seven_nearest_put_down_to_the_array": 0.98, "with_the_array's_own_slowing": 0.97, "weight_kept_percent": 98, "on_the_dopant_percent": 0.4, "on_the_replaced_atom_when_undoped_percent": 1.2}, "scattering_potential_for_electrons_eV_ang3": 50.0, "dopant's_own_levels": [{"shell": "d", "lies": "in the conduction band", "mean_eV": 3.93, "range_eV": [3.9, 4.02], "filled_percent": 0, "on_the_dopant_percent": 61}, {"shell": "d", "lies": "in the conduction band", "mean_eV": 4.89, "range_eV": [4.64, 5.06], "filled_percent": 0, "on_the_dopant_percent": 63}], "energies_looked_at_eV": [-1.2, 6.2]}, "LAK, a meta-GGA made for gaps and bonding": {"k_mesh": "3×3×3, through Γ", "spin": "It was run without spin.", "outcome": "Each dopant gives 1 free electron to the host's conduction band, or 5.7×10²⁰ cm⁻³.", "undoped_gap_eV": 2.185, "gap_change_eV": 0.049, "conduction_edge": {"shift_eV": 0.03, "weight_kept_percent": 99, "on_the_dopant_percent": 0.6}, "valence_edge": {"shift_eV": -0.019, "weight_kept_percent": 98, "on_the_dopant_percent": 0.0}, "free_electrons": {"with_the_dopant": {"fermi_level_above_the_conduction_edge_eV": 0.843, "fermi_level_above_the_valence_edge_eV": 3.077, "absorption_edge's_rise_eV": 1.019, "optical_mass_in_electron_masses": 0.356, "unscreened_plasma_energy_eV": 1.49}, "undoped_in_a_uniform_background": {"gap_change_eV": -0.001, "fermi_level_above_the_conduction_edge_eV": 0.862, "absorption_edge's_rise_eV": 0.989, "optical_mass_in_electron_masses": 0.35, "unscreened_plasma_energy_eV": 1.5}, "undoped_with_rigid_bands": {"fermi_level_above_the_conduction_edge_eV": 0.861, "absorption_edge's_rise_eV": 0.988, "optical_mass_in_electron_masses": 0.35, "optical_mass_by_axis": {"across c": 0.376, "along c": 0.308}, "unscreened_plasma_energy_eV": 1.5, "states_at_the_fermi_level_per_eV_cm3": 1.2e+21}}, "band_at_the_fermi_surface": {"slope_over_the_undoped_band's": 0.98, "with_only_the_seven_nearest_put_down_to_the_array": 0.98, "with_the_array's_own_slowing": 0.98, "weight_kept_percent": 98, "on_the_dopant_percent": 0.3, "on_the_replaced_atom_when_undoped_percent": 1.2}, "scattering_potential_for_electrons_eV_ang3": 44.0, "dopant's_own_levels": [{"shell": "d", "lies": "in the conduction band", "mean_eV": 3.5, "range_eV": [3.46, 3.59], "filled_percent": 0, "on_the_dopant_percent": 60}, {"shell": "d", "lies": "in the conduction band", "mean_eV": 4.52, "range_eV": [4.27, 4.65], "filled_percent": 0, "on_the_dopant_percent": 61}], "energies_looked_at_eV": [-1.2, 5.7]}, "no_result": {"HSE06": "It wasn't run in this cell."}, "agreement": "The methods agree on the number of free carriers. At the undoped lattice the gap widens in r²SCAN, TASK and LAK. Against the rigid bands', the optical mass changes by no more than 8% in r²SCAN, TASK and LAK."}, "run_times": ["PBEsol relaxation of a doped cell in VASP, 6 runs (72 atoms): 311 to 1,256 s each on 16 vCPUs (AMD EPYC).", "r²SCAN relaxation of a doped cell in VASP, 7 runs (72 to 144 atoms): 607 to 6,723 s each on 32 vCPUs (AMD EPYC, Intel Xeon).", "r²SCAN bands of the doped cell in VASP (144 atoms): 1,930 s on 32 vCPUs (Intel Xeon).", "r²SCAN bands of the undoped cell in VASP (144 atoms): 1,412 s on 32 vCPUs (AMD EPYC).", "r²SCAN bands of the undoped cell with carriers in a uniform background in VASP (144 atoms): 1,826 s on 32 vCPUs (AMD EPYC).", "TASK bands of the doped cell in VASP (144 atoms): 3,903 s on 32 vCPUs (AMD EPYC).", "TASK bands of the undoped cell in VASP (144 atoms): 2,735 s on 32 vCPUs (Intel Xeon).", "TASK bands of the undoped cell with carriers in a uniform background in VASP (144 atoms): 1,745 s on 32 vCPUs (AMD EPYC).", "LAK bands of the doped cell in VASP (144 atoms): 3,100 s on 32 vCPUs (AMD EPYC).", "LAK bands of the undoped cell in VASP (144 atoms): 1,776 s on 32 vCPUs (Intel Xeon).", "LAK bands of the undoped cell with carriers in a uniform background in VASP (144 atoms): 1,556 s on 32 vCPUs (AMD EPYC).", "r²SCAN stress of the doped cell in VASP (144 atoms): 3,049 s on 32 vCPUs (Intel Xeon).", "r²SCAN stress of the undoped cell in VASP (144 atoms): 2,495 s on 32 vCPUs (Intel Xeon)."]}